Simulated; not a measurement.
{"formula": "La6P3OS2", "space_group": "C2/m", "property": "Bader charges", "method": {"name": "r²SCAN+rVV10, with Bader's analysis of the density", "program": "our DFT code", "known_error": "In our tests on over 100 crystals, our DFT code's and VASP's mean charges of an element differed by 0.01 e in the median, and by about 0.3 e at most, in perchlorates, where our DFT code's match a calculation with all the electrons."}, "notes": ["A Bader charge is not an oxidation state: in a salt it's usually smaller, and in an alloy it also counts how the atoms share the space.", "Our own script averages the atoms' charges, and gives any maximum of the density on a bond between two like atoms of a non-metal or metalloid to those atoms.", "Electrons between the atoms, as in an electride, count as an atom's unless the density has a maximum there."], "values": {"mean_charges_e": {"La": 1.64, "P": -1.8, "O": -1.48, "S": -1.48}, "mean_basin_volumes_Å3": {"La": 22.3, "P": 30.8, "O": 17.8, "S": 27.7}}, "structure": {"cell": {"a": 17.93, "b": 4.153, "c": 8.245, "beta": 102.53}, "sites": [["La", "4i", 0.1579, 0, 0.5766], ["La", "4i", 0.1659, 0, 0.0868], ["La", "4i", 0.4979, 0, 0.7323], ["P", "2a", 0, 0, 0], ["P", "4i", 0.331, 0, 0.6638], ["O", "2c", 0, 0, 0.5], ["S", "4i", 0.3352, 0, 0.1678]], "relaxed_in": "r²SCAN+rVV10", "starting_structure": "a calculated one from the Alexandria database"}, "ground_state": {"method": "r²SCAN+rVV10", "program": "our DFT code", "energy_above_hull_meV_per_atom": 80, "magnetic_order": "none"}, "run_times": {"this_property": ["Our DFT code, r²SCAN+rVV10 single point with Bader charges (12 atoms, 288 k-points): 15 s on 16 vCPUs (AMD EPYC)."]}}